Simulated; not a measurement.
{"formula": "Zr6Pd5Pt", "space_group": "P-1", "property": "relaxed structure and formation energy", "method": {"name": "r²SCAN", "program": "dft", "known_error": "On alloys and other crystals with few anions or none in our tests, it missed measured formation enthalpies by 0.05 eV per atom and volumes by 1.5% on average. Its competing phases and elements may have used any of our builds. Put on one zero, their energies agreed within 0.13 meV per atom in nine of ten, but about one magnetic run in fifty ended in another state."}, "notes": ["The values with spin–orbit coupling rest on a further run, with no atom moved and the spins started along c. All the others leave it out.", "The hull is built from a list of measured and predicted phases of these elements, in the same method. Most of those were relaxed by a learned potential and then loosely by DFT, which in a few left the potential's cell as it was.", "In our tests the cohesive energies of 22 transition metals missed by 0.4 eV per atom on average, and a compound carries its elements' errors in proportion.", "The states at the Fermi level are averaged over about 0.1 eV.", "A label such as Zr1 counts that element's sites, in the structure's order.", "The formation energy is relative to ω-Zr (lower in r²SCAN than its usual form), fcc Pd (ferromagnetic in r²SCAN, unlike the real metal; the moments lower that metal by about 10 meV per Pd atom) and fcc Pt.", "Our list of phases has no other structure of this formula, so none was compared."], "caution": "Some of these results are doubtful; see the notes after them.", "structure": {"cell": {"a": 4.744, "b": 6.996, "c": 7.879, "alpha": 116.28, "beta": 105.77, "gamma": 90.1}, "sites": [["Zr", "2i", 0.1792, 0.4298, 0.3584], ["Zr", "2i", 0.1976, 0.9074, 0.318], ["Zr", "2i", 0.4981, 0.7246, 0.9533], ["Pd", "1a", 0, 0, 0], ["Pd", "2i", 0.2836, 0.295, 0.672], ["Pd", "2i", 0.2856, 0.8805, 0.6776], ["Pt", "1c", 0, 0.5, 0]], "relaxed_in": "r²SCAN", "before_relaxation": {"source": "a calculated one from the Alexandria database", "space_group": "P-1", "cell": {"a": 4.678, "b": 7.128, "c": 7.933, "alpha": 116.6, "beta": 105.05, "gamma": 90.17}, "sites": [["Zr", "2i", 0.1731, 0.4285, 0.3559], ["Zr", "2i", 0.1756, 0.9062, 0.316], ["Zr", "2i", 0.492, 0.7261, 0.9573], ["Pd", "1a", 0, 0, 0], ["Pd", "2i", 0.3117, 0.2961, 0.6654], ["Pd", "2i", 0.3132, 0.8743, 0.6726], ["Pt", "1c", 0, 0.5, 0]]}}, "values": {"formation_energy_eV_per_atom": -0.691, "energy_above_hull_meV_per_atom": 77, "cohesive_energy_eV_per_atom": 5.72, "band_gap_eV": 0.0, "states_at_fermi_level_per_eV_per_atom": 0.75, "unenhanced_sommerfeld_coefficient_mJ_per_K2_per_mol_of_atoms": 1.78, "density_g_per_cm3": 9.47, "volume_Å3_per_atom": 18.61, "magnetic_order": "antiferromagnetic", "kind_of_order_is_decided_in_this_method": true, "net_moment_μB_per_formula_unit": 0.0, "formation_energy_with_spin_orbit_eV_per_atom": -0.688, "band_gap_with_spin_orbit_eV": 0.0, "states_at_fermi_level_with_spin_orbit_per_eV_per_atom": 0.76, "dimensions_of_bonding": 3, "is_polar": false, "nearest_neighbours_Å": {"Zr–Pd": 2.72, "Zr–Pt": 2.77}, "neighbours": {"Zr1": "7 Pd at 2.94 to 3.33 Å, 1 Pt at 2.98 Å and 6 Zr at 2.99 to 3.53 Å", "Zr2": "7 Pd at 2.72 to 2.85 Å, 1 Pt at 2.77 Å and 6 Zr at 3.22 to 3.61 Å", "Zr3": "6 Pd at 2.80 to 3.05 Å, 2 Pt at 2.88 and 3.03 Å and 6 Zr at 3.04 to 3.59 Å", "Pd1": "8 Zr at 2.78 to 3.05 Å and 2 Pd at 3.00 Å", "Pd2": "8 Zr (7 at 2.72 to 2.95 and 1 at 3.31 Å), 2 Pd at 2.92 and 3.06 Å and 1 Pt at 3.03 Å", "Pd3": "8 Zr (7 at 2.73 to 2.97 and 1 at 3.33 Å) and 3 Pd (1 at 2.92, 1 at 3.00 and 1 at 3.06 Å)", "Pt": "8 Zr at 2.77 to 3.03 Å and 2 Pd at 3.03 Å"}, "lowest_mixture_of_other_formulas": [{"formula": "ZrPd", "space_group": "Cmcm", "share_of_atoms": 0.667, "formation_energy_eV_per_atom": -0.68, "structure_is_from": "the Materials Project"}, {"formula": "Zr2PdPt", "space_group": "Pmn2_1", "share_of_atoms": 0.333, "formation_energy_eV_per_atom": -0.943, "structure_is_by_analogy": true}], "energy_above_that_mixture_meV_per_atom": 77}, "notes_on_the_results": {"notes": ["DFT reaches this structure both by itself and after a learned potential has taken the relaxation's first steps. No distortion of lower symmetry was looked for, except any that an order of spins or orbitals brings, so the crystal may be unstable against one.", "Only some starts reach its moments, and DFT often gives such a metal moments that the real one lacks, so this one's may not be real."]}, "run_times": {"relaxation_and_ground_state": ["The learned potential PET-MAD, first guess at the structure, which DFT may not use (12 atoms): 18 s on 4 vCPUs (Intel Xeon).", "r²SCAN single point, 3 runs (12 atoms, 45 k-points, spin-polarised): 53 to 72 s each on 4 vCPUs (Intel Xeon), summing to 3.1 min.", "r²SCAN single point, 29 runs: from 10 s (12 atoms, 180 k-points, light settings) to 5.2 min (24 atoms, 240 k-points, spin-polarised) on 16 vCPUs (Intel Xeon), summing to 29 min.", "r²SCAN relaxation, 4 runs: from 21 s (12 atoms, 80 k-points, 5 steps) to 3.9 min (24 atoms, 100 k-points, spin-polarised, 7 steps) on 16 vCPUs (Intel Xeon), summing to 7.3 min.", "r²SCAN single point with band energies (24 atoms, 240 k-points, bands at 319 k-points, spin-polarised): 8.1 min on 16 vCPUs (Intel Xeon).", "r²SCAN single point with density of states (24 atoms, 60 k-points, 480-point k-mesh for the density of states, spin-polarised): 2.8 min on 16 vCPUs (Intel Xeon).", "r²SCAN+SOC single point with density of states (24 atoms, 60 k-points, 480-point k-mesh for the density of states): 9.7 min on 16 vCPUs (Intel Xeon).", "Together these used 15 vCPU-hours."]}}